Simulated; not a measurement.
{"formula": "KMnNpTe3", "space_group": "P2_1/m", "property": "Bader charges", "method": {"name": "r²SCAN+rVV10, with Bader's analysis of the density", "program": "our DFT code", "known_error": "In our tests on over 100 crystals, our DFT code's and VASP's mean charges of an element differed by 0.01 e in the median, and by about 0.3 e at most, in perchlorates, where our DFT code's match a calculation with all the electrons."}, "notes": ["Sites are numbered by element in the order of the structure's list, and are given only where an element's atoms differ by 0.05 e or more.", "A Bader charge is not an oxidation state: in a salt it's usually smaller, and in an alloy it also counts how the atoms share the space.", "Our own script averages the atoms' charges, and gives any maximum of the density on a bond between two like atoms of a non-metal or metalloid to those atoms.", "The values leave out spin–orbit coupling.", "The remaining notes are on the crystal's structure and ground state.", "A partly filled 5f shell has several states in r²SCAN, and a calculation can end in one that is up to 0.1 eV per atom above the lowest, with another gap and another ranking of the magnetic orders.", "The ground state's moments on neptunium are the spins alone, without the orbital moments that spin–orbit coupling brings. The real moments on neptunium, and their order, may be quite different, or they may vanish.", "With moments on an open 5f shell, the gap in r²SCAN+rVV10 was typically one to two thirds of HSE06's in our tests, both without spin–orbit coupling, which may narrow them.", "r²SCAN+rVV10 can choose the wrong magnetic order, or give one to a crystal that really has none."], "values": {"mean_charges_e": {"K": 0.81, "Mn": 0.86, "Np": 1.66, "Te": -1.11}, "charges_of_unlike_sites_e": {"Te1": -1.13, "Te2": -1.17, "Te3": -1.04}, "mean_basin_volumes_Å3": {"K": 22.5, "Mn": 15.9, "Np": 23.6, "Te": 47.9}}, "structure": {"cell": {"a": 9.576, "b": 4.49, "c": 10.215, "beta": 105.27}, "sites": [["K", "2e", 0.1988, 0.25, 0.2345], ["Mn", "2e", 0.0791, 0.25, 0.5987], ["Np", "2e", 0.6722, 0.25, 0.1434], ["Te", "2e", 0.1001, 0.25, 0.8655], ["Te", "2e", 0.5458, 0.25, 0.8286], ["Te", "2e", 0.7904, 0.25, 0.4729]], "relaxed_in": "r²SCAN+rVV10", "starting_structure": "a calculated one from the Alexandria database"}, "ground_state": {"method": "r²SCAN+rVV10", "program": "our DFT code", "energy_above_hull_meV_per_atom": 14, "magnetic_order": "antiferromagnetic"}, "notes_on_the_results": {"notes": ["The basins leave out 3% of the cell, where the density is under 0.001 electrons per bohr³."]}, "run_times": {"this_property": ["Our DFT code, r²SCAN+rVV10 single point with Bader charges (24 atoms, 40 k-points, spin-polarised): 8.7 min on 16 vCPUs (Intel Xeon)."]}}